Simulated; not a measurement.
{"series": "Quadrupole couplings: oxygen vacancies in amorphous In–Ga–Zn oxides in which Zn is 1/3 of the cations", "what_changes": "how much of the rest is Ga, in place of In, and the rate of cooling where the members' names differ in it", "about": "These values are gathered from the members' own records, and the series may have further members that aren't given here. A pair of members is compared in the methods that have both. The methods disagree on it if two put it in opposite orders, each by more than any stated margin, and it's otherwise too close to tell if one is within that margin. Signs are counted likewise. A percentage is null where the mean size is within the margin. Agreement between methods doesn't show that they're right.", "quantities": [{"quantity": "the mean over a film of the size of ¹¹⁵In's C_Q at a metal with a share of the trapped electrons at charge 0, in MHz", "methods_and_checks": ["Plane-wave PAW DFT in VASP 6.6.1, with the potentials In_d, Ga_d_GW, Zn, O and H, at 450 eV, in a periodic amorphous cell of about 72 metal atoms, made self-consistent at the one k-point (¼, ¼, ¼). Each run begins with a rough one in PBEsol, which in a charged cell gives a BRMIX warning, as it starts from neutral atoms. Every run is a single point at a structure that r²SCAN relaxed in our DFT code, in a cell that a learned potential had quenched. A defect's structure is a minimum from a search about one site. It needn't be the lowest there, nor its charge the stable one. The cell has one defect for about 100 O, and a uniform background cancels any charge. Its O are matched to the perfect film's by the least movement, which also names any vacant site, and a distance from the defect is from the nearest of that site and its H. r²SCAN and LAK are meta-GGAs, and HSE06 is a screened hybrid. A quadrupole coupling, as NMR sees it, is C_Q = eQV_zz/h, where V_zz is the largest principal value in size of the electric field gradient at the nucleus, with the atoms at rest and no spin. η is that tensor's asymmetry, from 0 to 1, and near 1 the sign of C_Q means little. Q is 2.85783 for ²H, −25.58 for ¹⁷O, 772 for ¹¹⁵In, 107 for ⁷¹Ga and 122 for ⁶⁷Zn, in mb (Pyykkö, Mol. Phys. 116, 1328, 2018), the last good to 8%. The cores are frozen, so their polarisation is left out. The atoms described are any H, any hydroxyl's O, the nearest metal to any H on metal and, where electrons are trapped, the nearby metal or pair of metals whose spheres gain most s electrons in r²SCAN. Beside an H, those must also match the metals that hold the electrons in our DFT code. If that leaves no O or no metal, the most changed one is added, which is that within 4 Å whose 1s level the defect moves most, up or down. In, Ga and Zn count as bonded to O within 2.65, 2.35 and 2.5 Å, and to H within 2.45, 2.2 and 2.25, and H to O within 1.3. Against PySCF's r²SCAN with all electrons in 11 small molecules, the gradients at In, Ga and Zn were on average 10 to 12% too small with the usual potentials, and 2 to 4% with semicore ones, which free the next s and p shells. With either they were about 4% too small at O, and 3% too large at H. In four cells of amorphous InGaZnO₄, semicore potentials raised In's by 10%, Ga's by 9% and Zn's by 4%. No value here is corrected for that. In five defects' cells with the usual potentials, a cutoff of 600 eV or four k-points moved an element's in r²SCAN by under 1% on average. No larger cell was tried, and no second code has repeated a film. Against seven measured couplings of Zn, Ga and O in crystalline oxides and hydroxides, r²SCAN's median miss was 20%, which misses our bar of 15%, LAK's 20% and HSE06's 18%. r²SCAN's were 20 to 26% too small at three Ga, 43% at the one Zn, and up to 17% too large at three O. With semicore potentials, which we tried afterwards, its median miss was 18%. We found none at In or H, or in a film. Sites with no such form, which can be most of them, give no value. Two sites that lead to one form count once, and a quantity is over those that have it in all its methods. The methods share their atoms, so they can agree on a difference that is only the sample's scatter."], "members": [{"member": "In:Ga:Zn = 2:0:1, cooled at 30 K/ps", "note": "Over 33 values, with a standard error of about 14. In 13, the form is shallow in r²SCAN, and may ionise in a larger cell. In 9, the form leaves a lasting rearrangement of the film. In 4, the form relaxes to another structure in HSE06.", "r²SCAN": 213.0, "LAK": 221.0, "HSE06": 228.0}, {"member": "In:Ga:Zn = 5:1:3, cooled at 10 K/ps", "note": "Over 22 values, with a standard error of about 16. In 7, the form is shallow in r²SCAN, and may ionise in a larger cell. In 2, the form relaxes to another structure in HSE06.", "r²SCAN": 203.0, "LAK": 209.0, "HSE06": 216.0}, {"member": "In:Ga:Zn = 3:1:2, cooled at 10 K/ps", "note": "Over 31 values, with a standard error of about 19. In 11, the form is shallow in r²SCAN, and may ionise in a larger cell. In 9, the form leaves a lasting rearrangement of the film.", "r²SCAN": 231.0, "LAK": 238.0, "HSE06": 247.0}, {"member": "In:Ga:Zn = 4:2:3, cooled at 10 K/ps", "note": "Over 24 values, with a standard error of about 19. In 6, the form is shallow in r²SCAN, and may ionise in a larger cell. In 1, the form leaves a lasting rearrangement of the film.", "r²SCAN": 230.0, "LAK": 237.0, "HSE06": 245.0}, {"member": "In:Ga:Zn = 1:1:1, cooled at 10 K/ps", "note": "Over 50 values, with a standard error of about 14. In 3, the form is shallow in r²SCAN, and may ionise in a larger cell. In 3, the form leaves a lasting rearrangement of the film.", "r²SCAN": 247.0, "LAK": 254.0, "HSE06": 264.0}, {"member": "In:Ga:Zn = 1:3:2, cooled at 10 K/ps", "note": "Over 15 values, with a standard error of about 19. In 1, the form lies over another that a wider search found at its site. In 1, the form leaves a lasting rearrangement of the film.", "r²SCAN": 287.0, "LAK": 291.0, "HSE06": 305.0}], "agreement": {"margin": 27.0, "all methods": {"on_each_member's_sign": {"agree": 6, "disagree": 0}, "on_each_pair's_order": {"agree": 8, "disagree": 0, "too_close_to_tell": 7}}, "LAK against r²SCAN": {"on_each_member's_sign": {"agree": 6, "disagree": 0}, "on_each_pair's_order": {"agree": 8, "disagree": 0, "too_close_to_tell": 7}, "mean_difference": 6.5, "mean_absolute_difference_as_percent_of_the_mean_size": 2.8, "mean_absolute_difference_in_changes_between_members_as_percent_of_their_mean_size": 4.4}, "HSE06 against r²SCAN": {"on_each_member's_sign": {"agree": 6, "disagree": 0}, "on_each_pair's_order": {"agree": 8, "disagree": 0, "too_close_to_tell": 7}, "mean_difference": 15.7, "mean_absolute_difference_as_percent_of_the_mean_size": 6.7, "mean_absolute_difference_in_changes_between_members_as_percent_of_their_mean_size": 6.1}}}, {"quantity": "the mean over a film of the size of ¹¹⁵In's C_Q at the most changed metal within 4 Å at charge +2, in MHz", "methods_and_checks": ["Plane-wave PAW DFT in VASP 6.6.1, with the potentials In_d, Ga_d_GW, Zn, O and H, at 450 eV, in a periodic amorphous cell of about 72 metal atoms, made self-consistent at the one k-point (¼, ¼, ¼). Each run begins with a rough one in PBEsol, which in a charged cell gives a BRMIX warning, as it starts from neutral atoms. Every run is a single point at a structure that r²SCAN relaxed in our DFT code, in a cell that a learned potential had quenched. A defect's structure is a minimum from a search about one site. It needn't be the lowest there, nor its charge the stable one. The cell has one defect for about 100 O, and a uniform background cancels any charge. Its O are matched to the perfect film's by the least movement, which also names any vacant site, and a distance from the defect is from the nearest of that site and its H. r²SCAN and LAK are meta-GGAs, and HSE06 is a screened hybrid. A quadrupole coupling, as NMR sees it, is C_Q = eQV_zz/h, where V_zz is the largest principal value in size of the electric field gradient at the nucleus, with the atoms at rest and no spin. η is that tensor's asymmetry, from 0 to 1, and near 1 the sign of C_Q means little. Q is 2.85783 for ²H, −25.58 for ¹⁷O, 772 for ¹¹⁵In, 107 for ⁷¹Ga and 122 for ⁶⁷Zn, in mb (Pyykkö, Mol. Phys. 116, 1328, 2018), the last good to 8%. The cores are frozen, so their polarisation is left out. The atoms described are any H, any hydroxyl's O, the nearest metal to any H on metal and, where electrons are trapped, the nearby metal or pair of metals whose spheres gain most s electrons in r²SCAN. Beside an H, those must also match the metals that hold the electrons in our DFT code. If that leaves no O or no metal, the most changed one is added, which is that within 4 Å whose 1s level the defect moves most, up or down. In, Ga and Zn count as bonded to O within 2.65, 2.35 and 2.5 Å, and to H within 2.45, 2.2 and 2.25, and H to O within 1.3. Against PySCF's r²SCAN with all electrons in 11 small molecules, the gradients at In, Ga and Zn were on average 10 to 12% too small with the usual potentials, and 2 to 4% with semicore ones, which free the next s and p shells. With either they were about 4% too small at O, and 3% too large at H. In four cells of amorphous InGaZnO₄, semicore potentials raised In's by 10%, Ga's by 9% and Zn's by 4%. No value here is corrected for that. In five defects' cells with the usual potentials, a cutoff of 600 eV or four k-points moved an element's in r²SCAN by under 1% on average. No larger cell was tried, and no second code has repeated a film. Against seven measured couplings of Zn, Ga and O in crystalline oxides and hydroxides, r²SCAN's median miss was 20%, which misses our bar of 15%, LAK's 20% and HSE06's 18%. r²SCAN's were 20 to 26% too small at three Ga, 43% at the one Zn, and up to 17% too large at three O. With semicore potentials, which we tried afterwards, its median miss was 18%. We found none at In or H, or in a film. Sites with no such form, which can be most of them, give no value. Two sites that lead to one form count once, and a quantity is over those that have it in all its methods. The methods share their atoms, so they can agree on a difference that is only the sample's scatter."], "members": [{"member": "In:Ga:Zn = 2:0:1, cooled at 30 K/ps", "note": "Over 24 values, with a standard error of about 15. In 5, the form lies over another that a wider search found at its site. In 9, the form leaves a lasting rearrangement of the film. In 1, the form relaxes to another structure in HSE06.", "r²SCAN": 250.0, "LAK": 247.0, "HSE06": 265.0}, {"member": "In:Ga:Zn = 5:1:3, cooled at 10 K/ps", "note": "Over 13 values, with a standard error of about 19. In 4, the form leaves a lasting rearrangement of the film. In 1, the form relaxes to another structure in HSE06. In 4, the form lies over another that a wider search found at its site.", "r²SCAN": 267.0, "LAK": 263.0, "HSE06": 282.0}, {"member": "In:Ga:Zn = 3:1:2, cooled at 10 K/ps", "note": "Over 17 values, with a standard error of about 21. In 5, the form leaves a lasting rearrangement of the film. In 1, the form relaxes to another structure in HSE06.", "r²SCAN": 270.0, "LAK": 266.0, "HSE06": 285.0}, {"member": "In:Ga:Zn = 4:2:3, cooled at 10 K/ps", "note": "Over 11 values, with a standard error of about 17. In 3, the form leaves a lasting rearrangement of the film. In 1, the form lies over another that a wider search found at its site.", "r²SCAN": 243.0, "LAK": 240.0, "HSE06": 260.0}, {"member": "In:Ga:Zn = 1:1:1, cooled at 10 K/ps", "note": "Over 24 values, with a standard error of about 17. In 5, the form leaves a lasting rearrangement of the film. In 3, the form lies over another that a wider search found at its site.", "r²SCAN": 254.0, "LAK": 250.0, "HSE06": 270.0}, {"member": "In:Ga:Zn = 1:3:2, cooled at 10 K/ps", "note": "Over 6 values, with a standard error of about 43. In 1, the form lies over another that a wider search found at its site. In 1, the form leaves a lasting rearrangement of the film.", "r²SCAN": 209.0, "LAK": 205.0, "HSE06": 221.0}], "agreement": {"margin": 61.0, "all methods": {"on_each_member's_sign": {"agree": 6, "disagree": 0}, "on_each_pair's_order": {"agree": 0, "disagree": 0, "too_close_to_tell": 15}}, "LAK against r²SCAN": {"on_each_member's_sign": {"agree": 6, "disagree": 0}, "on_each_pair's_order": {"agree": 0, "disagree": 0, "too_close_to_tell": 15}, "mean_difference": -3.67, "mean_absolute_difference_as_percent_of_the_mean_size": 1.5, "mean_absolute_difference_in_changes_between_members_as_percent_of_their_mean_size": null}, "HSE06 against r²SCAN": {"on_each_member's_sign": {"agree": 6, "disagree": 0}, "on_each_pair's_order": {"agree": 0, "disagree": 0, "too_close_to_tell": 15}, "mean_difference": 15.0, "mean_absolute_difference_as_percent_of_the_mean_size": 6.0, "mean_absolute_difference_in_changes_between_members_as_percent_of_their_mean_size": null}}}, {"quantity": "the mean over a film of the size of ¹⁷O's C_Q at the most changed O within 4 Å at charge +2, in MHz", "methods_and_checks": ["Plane-wave PAW DFT in VASP 6.6.1, with the potentials In_d, Ga_d_GW, Zn, O and H, at 450 eV, in a periodic amorphous cell of about 72 metal atoms, made self-consistent at the one k-point (¼, ¼, ¼). Each run begins with a rough one in PBEsol, which in a charged cell gives a BRMIX warning, as it starts from neutral atoms. Every run is a single point at a structure that r²SCAN relaxed in our DFT code, in a cell that a learned potential had quenched. A defect's structure is a minimum from a search about one site. It needn't be the lowest there, nor its charge the stable one. The cell has one defect for about 100 O, and a uniform background cancels any charge. Its O are matched to the perfect film's by the least movement, which also names any vacant site, and a distance from the defect is from the nearest of that site and its H. r²SCAN and LAK are meta-GGAs, and HSE06 is a screened hybrid. A quadrupole coupling, as NMR sees it, is C_Q = eQV_zz/h, where V_zz is the largest principal value in size of the electric field gradient at the nucleus, with the atoms at rest and no spin. η is that tensor's asymmetry, from 0 to 1, and near 1 the sign of C_Q means little. Q is 2.85783 for ²H, −25.58 for ¹⁷O, 772 for ¹¹⁵In, 107 for ⁷¹Ga and 122 for ⁶⁷Zn, in mb (Pyykkö, Mol. Phys. 116, 1328, 2018), the last good to 8%. The cores are frozen, so their polarisation is left out. The atoms described are any H, any hydroxyl's O, the nearest metal to any H on metal and, where electrons are trapped, the nearby metal or pair of metals whose spheres gain most s electrons in r²SCAN. Beside an H, those must also match the metals that hold the electrons in our DFT code. If that leaves no O or no metal, the most changed one is added, which is that within 4 Å whose 1s level the defect moves most, up or down. In, Ga and Zn count as bonded to O within 2.65, 2.35 and 2.5 Å, and to H within 2.45, 2.2 and 2.25, and H to O within 1.3. Against PySCF's r²SCAN with all electrons in 11 small molecules, the gradients at In, Ga and Zn were on average 10 to 12% too small with the usual potentials, and 2 to 4% with semicore ones, which free the next s and p shells. With either they were about 4% too small at O, and 3% too large at H. In four cells of amorphous InGaZnO₄, semicore potentials raised In's by 10%, Ga's by 9% and Zn's by 4%. No value here is corrected for that. In five defects' cells with the usual potentials, a cutoff of 600 eV or four k-points moved an element's in r²SCAN by under 1% on average. No larger cell was tried, and no second code has repeated a film. Against seven measured couplings of Zn, Ga and O in crystalline oxides and hydroxides, r²SCAN's median miss was 20%, which misses our bar of 15%, LAK's 20% and HSE06's 18%. r²SCAN's were 20 to 26% too small at three Ga, 43% at the one Zn, and up to 17% too large at three O. With semicore potentials, which we tried afterwards, its median miss was 18%. We found none at In or H, or in a film. Sites with no such form, which can be most of them, give no value. Two sites that lead to one form count once, and a quantity is over those that have it in all its methods. The methods share their atoms, so they can agree on a difference that is only the sample's scatter."], "members": [{"member": "In:Ga:Zn = 2:0:1, cooled at 30 K/ps", "note": "Over 35 values, with a standard error of about 0.21. In 11, the form lies over another that a wider search found at its site. In 13, the form leaves a lasting rearrangement of the film. In 1, the form relaxes to another structure in HSE06.", "r²SCAN": 3.15, "LAK": 2.94, "HSE06": 3.31}, {"member": "In:Ga:Zn = 5:1:3, cooled at 10 K/ps", "note": "Over 27 values, with a standard error of about 0.27. In 13, the form leaves a lasting rearrangement of the film. In 1, the form relaxes to another structure in HSE06. In 7, the form lies over another that a wider search found at its site.", "r²SCAN": 3.25, "LAK": 3.05, "HSE06": 3.4}, {"member": "In:Ga:Zn = 3:1:2, cooled at 10 K/ps", "note": "Over 29 values, with a standard error of about 0.23. In 2, the form lies over another that a wider search found at its site. In 10, the form leaves a lasting rearrangement of the film. In 1, the form relaxes to another structure in HSE06.", "r²SCAN": 3.49, "LAK": 3.27, "HSE06": 3.66}, {"member": "In:Ga:Zn = 4:2:3, cooled at 10 K/ps", "note": "Over 24 values, with a standard error of about 0.28. In 3, the form relaxes to another structure in HSE06. In 4, the form leaves a lasting rearrangement of the film. In 2, the form lies over another that a wider search found at its site.", "r²SCAN": 3.42, "LAK": 3.2, "HSE06": 3.59}, {"member": "In:Ga:Zn = 1:1:1, cooled at 10 K/ps", "note": "Over 71 values, with a standard error of about 0.17. In 12, the form lies over another that a wider search found at its site. In 19, the form leaves a lasting rearrangement of the film.", "r²SCAN": 3.71, "LAK": 3.49, "HSE06": 3.86}, {"member": "In:Ga:Zn = 1:3:2, cooled at 10 K/ps", "note": "Over 33 values, with a standard error of about 0.23. In 11, the form leaves a lasting rearrangement of the film. In 5, the form lies over another that a wider search found at its site.", "r²SCAN": 4.31, "LAK": 4.07, "HSE06": 4.46}, {"member": "In:Ga:Zn = 0:2:1, cooled at 10 K/ps", "note": "Over 34 values, with a standard error of about 0.22. In 15, the form leaves a lasting rearrangement of the film. In 3, the form lies over another that a wider search found at its site.", "r²SCAN": 4.98, "LAK": 4.68, "HSE06": 5.15}], "agreement": {"margin": 0.4, "all methods": {"on_each_member's_sign": {"agree": 7, "disagree": 0}, "on_each_pair's_order": {"agree": 13, "disagree": 0, "too_close_to_tell": 8}}, "LAK against r²SCAN": {"on_each_member's_sign": {"agree": 7, "disagree": 0}, "on_each_pair's_order": {"agree": 13, "disagree": 0, "too_close_to_tell": 8}, "mean_difference": -0.23, "mean_absolute_difference_as_percent_of_the_mean_size": 6.1, "mean_absolute_difference_in_changes_between_members_as_percent_of_their_mean_size": 4.6}, "HSE06 against r²SCAN": {"on_each_member's_sign": {"agree": 7, "disagree": 0}, "on_each_pair's_order": {"agree": 13, "disagree": 0, "too_close_to_tell": 8}, "mean_difference": 0.16, "mean_absolute_difference_as_percent_of_the_mean_size": 4.3, "mean_absolute_difference_in_changes_between_members_as_percent_of_their_mean_size": 1.5}}}, {"quantity": "the mean over a film of the size of ¹⁷O's C_Q at the most changed O within 4 Å at charge 0, in MHz", "methods_and_checks": ["Plane-wave PAW DFT in VASP 6.6.1, with the potentials In_d, Ga_d_GW, Zn, O and H, at 450 eV, in a periodic amorphous cell of about 72 metal atoms, made self-consistent at the one k-point (¼, ¼, ¼). Each run begins with a rough one in PBEsol, which in a charged cell gives a BRMIX warning, as it starts from neutral atoms. Every run is a single point at a structure that r²SCAN relaxed in our DFT code, in a cell that a learned potential had quenched. A defect's structure is a minimum from a search about one site. It needn't be the lowest there, nor its charge the stable one. The cell has one defect for about 100 O, and a uniform background cancels any charge. Its O are matched to the perfect film's by the least movement, which also names any vacant site, and a distance from the defect is from the nearest of that site and its H. r²SCAN and LAK are meta-GGAs, and HSE06 is a screened hybrid. A quadrupole coupling, as NMR sees it, is C_Q = eQV_zz/h, where V_zz is the largest principal value in size of the electric field gradient at the nucleus, with the atoms at rest and no spin. η is that tensor's asymmetry, from 0 to 1, and near 1 the sign of C_Q means little. Q is 2.85783 for ²H, −25.58 for ¹⁷O, 772 for ¹¹⁵In, 107 for ⁷¹Ga and 122 for ⁶⁷Zn, in mb (Pyykkö, Mol. Phys. 116, 1328, 2018), the last good to 8%. The cores are frozen, so their polarisation is left out. The atoms described are any H, any hydroxyl's O, the nearest metal to any H on metal and, where electrons are trapped, the nearby metal or pair of metals whose spheres gain most s electrons in r²SCAN. Beside an H, those must also match the metals that hold the electrons in our DFT code. If that leaves no O or no metal, the most changed one is added, which is that within 4 Å whose 1s level the defect moves most, up or down. In, Ga and Zn count as bonded to O within 2.65, 2.35 and 2.5 Å, and to H within 2.45, 2.2 and 2.25, and H to O within 1.3. Against PySCF's r²SCAN with all electrons in 11 small molecules, the gradients at In, Ga and Zn were on average 10 to 12% too small with the usual potentials, and 2 to 4% with semicore ones, which free the next s and p shells. With either they were about 4% too small at O, and 3% too large at H. In four cells of amorphous InGaZnO₄, semicore potentials raised In's by 10%, Ga's by 9% and Zn's by 4%. No value here is corrected for that. In five defects' cells with the usual potentials, a cutoff of 600 eV or four k-points moved an element's in r²SCAN by under 1% on average. No larger cell was tried, and no second code has repeated a film. Against seven measured couplings of Zn, Ga and O in crystalline oxides and hydroxides, r²SCAN's median miss was 20%, which misses our bar of 15%, LAK's 20% and HSE06's 18%. r²SCAN's were 20 to 26% too small at three Ga, 43% at the one Zn, and up to 17% too large at three O. With semicore potentials, which we tried afterwards, its median miss was 18%. We found none at In or H, or in a film. Sites with no such form, which can be most of them, give no value. Two sites that lead to one form count once, and a quantity is over those that have it in all its methods. The methods share their atoms, so they can agree on a difference that is only the sample's scatter."], "members": [{"member": "In:Ga:Zn = 2:0:1, cooled at 30 K/ps", "note": "Over 23 values, with a standard error of about 0.31. In 9, the form is shallow in r²SCAN, and may ionise in a larger cell. In 7, the form leaves a lasting rearrangement of the film. In 2, the form relaxes to another structure in HSE06.", "r²SCAN": 3.36, "LAK": 3.14, "HSE06": 3.53}, {"member": "In:Ga:Zn = 5:1:3, cooled at 10 K/ps", "note": "Over 21 values, with a standard error of about 0.26. In 5, the form is shallow in r²SCAN, and may ionise in a larger cell. In 3, the form relaxes to another structure in HSE06.", "r²SCAN": 4.14, "LAK": 3.87, "HSE06": 4.32}, {"member": "In:Ga:Zn = 3:1:2, cooled at 10 K/ps", "note": "Over 24 values, with a standard error of about 0.26. In 8, the form is shallow in r²SCAN, and may ionise in a larger cell. In 6, the form leaves a lasting rearrangement of the film.", "r²SCAN": 3.17, "LAK": 2.98, "HSE06": 3.31}, {"member": "In:Ga:Zn = 4:2:3, cooled at 10 K/ps", "note": "Over 23 values, with a standard error of about 0.22. In 5, the form is shallow in r²SCAN, and may ionise in a larger cell. In 1, the form leaves a lasting rearrangement of the film.", "r²SCAN": 3.27, "LAK": 3.07, "HSE06": 3.43}, {"member": "In:Ga:Zn = 1:1:1, cooled at 10 K/ps", "note": "Over 64 values, with a standard error of about 0.16. In 6, the form is shallow in r²SCAN, and may ionise in a larger cell. In 7, the form leaves a lasting rearrangement of the film.", "r²SCAN": 3.59, "LAK": 3.37, "HSE06": 3.73}, {"member": "In:Ga:Zn = 1:3:2, cooled at 10 K/ps", "note": "Over 32 values, with a standard error of about 0.23. In 1, the form lies over another that a wider search found at its site. In 2, the form leaves a lasting rearrangement of the film.", "r²SCAN": 4.22, "LAK": 3.96, "HSE06": 4.36}, {"member": "In:Ga:Zn = 0:2:1, cooled at 10 K/ps", "note": "Over 32 values, with a standard error of about 0.19. In 8, the form leaves a lasting rearrangement of the film.", "r²SCAN": 4.95, "LAK": 4.67, "HSE06": 5.11}], "agreement": {"margin": 0.44, "all methods": {"on_each_member's_sign": {"agree": 7, "disagree": 0}, "on_each_pair's_order": {"agree": 14, "disagree": 0, "too_close_to_tell": 7}}, "LAK against r²SCAN": {"on_each_member's_sign": {"agree": 7, "disagree": 0}, "on_each_pair's_order": {"agree": 14, "disagree": 0, "too_close_to_tell": 7}, "mean_difference": -0.234, "mean_absolute_difference_as_percent_of_the_mean_size": 6.1, "mean_absolute_difference_in_changes_between_members_as_percent_of_their_mean_size": 5.6}, "HSE06 against r²SCAN": {"on_each_member's_sign": {"agree": 7, "disagree": 0}, "on_each_pair's_order": {"agree": 14, "disagree": 0, "too_close_to_tell": 7}, "mean_difference": 0.156, "mean_absolute_difference_as_percent_of_the_mean_size": 4.1, "mean_absolute_difference_in_changes_between_members_as_percent_of_their_mean_size": 2.5}}}, {"quantity": "the mean over a film of the size of ⁶⁷Zn's C_Q at the most changed metal within 4 Å at charge +2, in MHz", "methods_and_checks": ["Plane-wave PAW DFT in VASP 6.6.1, with the potentials In_d, Ga_d_GW, Zn, O and H, at 450 eV, in a periodic amorphous cell of about 72 metal atoms, made self-consistent at the one k-point (¼, ¼, ¼). Each run begins with a rough one in PBEsol, which in a charged cell gives a BRMIX warning, as it starts from neutral atoms. Every run is a single point at a structure that r²SCAN relaxed in our DFT code, in a cell that a learned potential had quenched. A defect's structure is a minimum from a search about one site. It needn't be the lowest there, nor its charge the stable one. The cell has one defect for about 100 O, and a uniform background cancels any charge. Its O are matched to the perfect film's by the least movement, which also names any vacant site, and a distance from the defect is from the nearest of that site and its H. r²SCAN and LAK are meta-GGAs, and HSE06 is a screened hybrid. A quadrupole coupling, as NMR sees it, is C_Q = eQV_zz/h, where V_zz is the largest principal value in size of the electric field gradient at the nucleus, with the atoms at rest and no spin. η is that tensor's asymmetry, from 0 to 1, and near 1 the sign of C_Q means little. Q is 2.85783 for ²H, −25.58 for ¹⁷O, 772 for ¹¹⁵In, 107 for ⁷¹Ga and 122 for ⁶⁷Zn, in mb (Pyykkö, Mol. Phys. 116, 1328, 2018), the last good to 8%. The cores are frozen, so their polarisation is left out. The atoms described are any H, any hydroxyl's O, the nearest metal to any H on metal and, where electrons are trapped, the nearby metal or pair of metals whose spheres gain most s electrons in r²SCAN. Beside an H, those must also match the metals that hold the electrons in our DFT code. If that leaves no O or no metal, the most changed one is added, which is that within 4 Å whose 1s level the defect moves most, up or down. In, Ga and Zn count as bonded to O within 2.65, 2.35 and 2.5 Å, and to H within 2.45, 2.2 and 2.25, and H to O within 1.3. Against PySCF's r²SCAN with all electrons in 11 small molecules, the gradients at In, Ga and Zn were on average 10 to 12% too small with the usual potentials, and 2 to 4% with semicore ones, which free the next s and p shells. With either they were about 4% too small at O, and 3% too large at H. In four cells of amorphous InGaZnO₄, semicore potentials raised In's by 10%, Ga's by 9% and Zn's by 4%. No value here is corrected for that. In five defects' cells with the usual potentials, a cutoff of 600 eV or four k-points moved an element's in r²SCAN by under 1% on average. No larger cell was tried, and no second code has repeated a film. Against seven measured couplings of Zn, Ga and O in crystalline oxides and hydroxides, r²SCAN's median miss was 20%, which misses our bar of 15%, LAK's 20% and HSE06's 18%. r²SCAN's were 20 to 26% too small at three Ga, 43% at the one Zn, and up to 17% too large at three O. With semicore potentials, which we tried afterwards, its median miss was 18%. We found none at In or H, or in a film. Sites with no such form, which can be most of them, give no value. Two sites that lead to one form count once, and a quantity is over those that have it in all its methods. The methods share their atoms, so they can agree on a difference that is only the sample's scatter."], "members": [{"member": "In:Ga:Zn = 2:0:1, cooled at 30 K/ps", "note": "Over 11 values, with a standard error of about 5.0. In 4, the form leaves a lasting rearrangement of the film. In 6, the form lies over another that a wider search found at its site.", "r²SCAN": 37.1, "LAK": 37.7}, {"member": "In:Ga:Zn = 5:1:3, cooled at 10 K/ps", "note": "Over 13 values, with a standard error of about 4.4. In 9, the form leaves a lasting rearrangement of the film. In 3, the form lies over another that a wider search found at its site."}, {"member": "In:Ga:Zn = 3:1:2, cooled at 10 K/ps", "note": "Over 12 values, with a standard error of about 4.3. In 2, the form lies over another that a wider search found at its site. In 5, the form leaves a lasting rearrangement of the film.", "r²SCAN": 34.1, "LAK": 34.7, "HSE06": 34.7}, {"member": "In:Ga:Zn = 4:2:3, cooled at 10 K/ps", "note": "Over 11 values, with a standard error of about 4.6. In 2, the form relaxes to another structure in HSE06. In 1, the form leaves a lasting rearrangement of the film.", "r²SCAN": 35.7, "LAK": 36.4, "HSE06": 36.1}, {"member": "In:Ga:Zn = 1:1:1, cooled at 10 K/ps", "note": "Over 36 values, with a standard error of about 2.4. In 8, the form lies over another that a wider search found at its site. In 9, the form leaves a lasting rearrangement of the film.", "r²SCAN": 35.9, "LAK": 36.5, "HSE06": 36.5}, {"member": "In:Ga:Zn = 1:3:2, cooled at 10 K/ps", "note": "Over 13 values, with a standard error of about 4.4. In 5, the form leaves a lasting rearrangement of the film. In 2, the form lies over another that a wider search found at its site.", "r²SCAN": 36.9, "LAK": 37.5, "HSE06": 37.5}, {"member": "In:Ga:Zn = 0:2:1, cooled at 10 K/ps", "note": "Over 12 values, with a standard error of about 4.0. In 5, the form leaves a lasting rearrangement of the film. In 1, the form lies over another that a wider search found at its site.", "r²SCAN": 40.7, "LAK": 41.4, "HSE06": 41.4}]}, {"quantity": "the mean over a film of the size of ⁶⁷Zn's C_Q at a metal with a share of the trapped electrons at charge 0, in MHz", "methods_and_checks": ["Plane-wave PAW DFT in VASP 6.6.1, with the potentials In_d, Ga_d_GW, Zn, O and H, at 450 eV, in a periodic amorphous cell of about 72 metal atoms, made self-consistent at the one k-point (¼, ¼, ¼). Each run begins with a rough one in PBEsol, which in a charged cell gives a BRMIX warning, as it starts from neutral atoms. Every run is a single point at a structure that r²SCAN relaxed in our DFT code, in a cell that a learned potential had quenched. A defect's structure is a minimum from a search about one site. It needn't be the lowest there, nor its charge the stable one. The cell has one defect for about 100 O, and a uniform background cancels any charge. Its O are matched to the perfect film's by the least movement, which also names any vacant site, and a distance from the defect is from the nearest of that site and its H. r²SCAN and LAK are meta-GGAs, and HSE06 is a screened hybrid. A quadrupole coupling, as NMR sees it, is C_Q = eQV_zz/h, where V_zz is the largest principal value in size of the electric field gradient at the nucleus, with the atoms at rest and no spin. η is that tensor's asymmetry, from 0 to 1, and near 1 the sign of C_Q means little. Q is 2.85783 for ²H, −25.58 for ¹⁷O, 772 for ¹¹⁵In, 107 for ⁷¹Ga and 122 for ⁶⁷Zn, in mb (Pyykkö, Mol. Phys. 116, 1328, 2018), the last good to 8%. The cores are frozen, so their polarisation is left out. The atoms described are any H, any hydroxyl's O, the nearest metal to any H on metal and, where electrons are trapped, the nearby metal or pair of metals whose spheres gain most s electrons in r²SCAN. Beside an H, those must also match the metals that hold the electrons in our DFT code. If that leaves no O or no metal, the most changed one is added, which is that within 4 Å whose 1s level the defect moves most, up or down. In, Ga and Zn count as bonded to O within 2.65, 2.35 and 2.5 Å, and to H within 2.45, 2.2 and 2.25, and H to O within 1.3. Against PySCF's r²SCAN with all electrons in 11 small molecules, the gradients at In, Ga and Zn were on average 10 to 12% too small with the usual potentials, and 2 to 4% with semicore ones, which free the next s and p shells. With either they were about 4% too small at O, and 3% too large at H. In four cells of amorphous InGaZnO₄, semicore potentials raised In's by 10%, Ga's by 9% and Zn's by 4%. No value here is corrected for that. In five defects' cells with the usual potentials, a cutoff of 600 eV or four k-points moved an element's in r²SCAN by under 1% on average. No larger cell was tried, and no second code has repeated a film. Against seven measured couplings of Zn, Ga and O in crystalline oxides and hydroxides, r²SCAN's median miss was 20%, which misses our bar of 15%, LAK's 20% and HSE06's 18%. r²SCAN's were 20 to 26% too small at three Ga, 43% at the one Zn, and up to 17% too large at three O. With semicore potentials, which we tried afterwards, its median miss was 18%. We found none at In or H, or in a film. Sites with no such form, which can be most of them, give no value. Two sites that lead to one form count once, and a quantity is over those that have it in all its methods. The methods share their atoms, so they can agree on a difference that is only the sample's scatter."], "members": [{"member": "In:Ga:Zn = 5:1:3, cooled at 10 K/ps", "note": "Over 7 values, with a standard error of about 3.3. In 2, the form is shallow in r²SCAN, and may ionise in a larger cell. In 1, the form relaxes to another structure in HSE06.", "r²SCAN": 17.3, "LAK": 18.1, "HSE06": 18.3}, {"member": "In:Ga:Zn = 1:1:1, cooled at 10 K/ps", "note": "Over 22 values, with a standard error of about 1.9. In 2, the form is shallow in r²SCAN, and may ionise in a larger cell. In 6, the form leaves a lasting rearrangement of the film.", "r²SCAN": 20.1, "LAK": 20.7, "HSE06": 20.9}, {"member": "In:Ga:Zn = 1:3:2, cooled at 10 K/ps", "note": "Over 7 values, with a standard error of about 3.0. In 2, the form leaves a lasting rearrangement of the film.", "r²SCAN": 21.5, "LAK": 22.2, "HSE06": 22.5}, {"member": "In:Ga:Zn = 0:2:1, cooled at 10 K/ps", "note": "Over 9 values, with a standard error of about 4.5. In 2, the form leaves a lasting rearrangement of the film.", "r²SCAN": 25.2, "LAK": 25.8, "HSE06": 26.2}], "agreement": {"margin": 6.4, "all methods": {"on_each_member's_sign": {"agree": 4, "disagree": 0}, "on_each_pair's_order": {"agree": 1, "disagree": 0, "too_close_to_tell": 5}}, "LAK against r²SCAN": {"on_each_member's_sign": {"agree": 4, "disagree": 0}, "on_each_pair's_order": {"agree": 1, "disagree": 0, "too_close_to_tell": 5}, "mean_difference": 0.675, "mean_absolute_difference_as_percent_of_the_mean_size": 3.2, "mean_absolute_difference_in_changes_between_members_as_percent_of_their_mean_size": null}, "HSE06 against r²SCAN": {"on_each_member's_sign": {"agree": 4, "disagree": 0}, "on_each_pair's_order": {"agree": 1, "disagree": 0, "too_close_to_tell": 5}, "mean_difference": 0.95, "mean_absolute_difference_as_percent_of_the_mean_size": 4.5, "mean_absolute_difference_in_changes_between_members_as_percent_of_their_mean_size": null}}}, {"quantity": "the mean over a film of the size of ⁷¹Ga's C_Q at a metal with a share of the trapped electrons at charge 0, in MHz", "methods_and_checks": ["Plane-wave PAW DFT in VASP 6.6.1, with the potentials In_d, Ga_d_GW, Zn, O and H, at 450 eV, in a periodic amorphous cell of about 72 metal atoms, made self-consistent at the one k-point (¼, ¼, ¼). Each run begins with a rough one in PBEsol, which in a charged cell gives a BRMIX warning, as it starts from neutral atoms. Every run is a single point at a structure that r²SCAN relaxed in our DFT code, in a cell that a learned potential had quenched. A defect's structure is a minimum from a search about one site. It needn't be the lowest there, nor its charge the stable one. The cell has one defect for about 100 O, and a uniform background cancels any charge. Its O are matched to the perfect film's by the least movement, which also names any vacant site, and a distance from the defect is from the nearest of that site and its H. r²SCAN and LAK are meta-GGAs, and HSE06 is a screened hybrid. A quadrupole coupling, as NMR sees it, is C_Q = eQV_zz/h, where V_zz is the largest principal value in size of the electric field gradient at the nucleus, with the atoms at rest and no spin. η is that tensor's asymmetry, from 0 to 1, and near 1 the sign of C_Q means little. Q is 2.85783 for ²H, −25.58 for ¹⁷O, 772 for ¹¹⁵In, 107 for ⁷¹Ga and 122 for ⁶⁷Zn, in mb (Pyykkö, Mol. Phys. 116, 1328, 2018), the last good to 8%. The cores are frozen, so their polarisation is left out. The atoms described are any H, any hydroxyl's O, the nearest metal to any H on metal and, where electrons are trapped, the nearby metal or pair of metals whose spheres gain most s electrons in r²SCAN. Beside an H, those must also match the metals that hold the electrons in our DFT code. If that leaves no O or no metal, the most changed one is added, which is that within 4 Å whose 1s level the defect moves most, up or down. In, Ga and Zn count as bonded to O within 2.65, 2.35 and 2.5 Å, and to H within 2.45, 2.2 and 2.25, and H to O within 1.3. Against PySCF's r²SCAN with all electrons in 11 small molecules, the gradients at In, Ga and Zn were on average 10 to 12% too small with the usual potentials, and 2 to 4% with semicore ones, which free the next s and p shells. With either they were about 4% too small at O, and 3% too large at H. In four cells of amorphous InGaZnO₄, semicore potentials raised In's by 10%, Ga's by 9% and Zn's by 4%. No value here is corrected for that. In five defects' cells with the usual potentials, a cutoff of 600 eV or four k-points moved an element's in r²SCAN by under 1% on average. No larger cell was tried, and no second code has repeated a film. Against seven measured couplings of Zn, Ga and O in crystalline oxides and hydroxides, r²SCAN's median miss was 20%, which misses our bar of 15%, LAK's 20% and HSE06's 18%. r²SCAN's were 20 to 26% too small at three Ga, 43% at the one Zn, and up to 17% too large at three O. With semicore potentials, which we tried afterwards, its median miss was 18%. We found none at In or H, or in a film. Sites with no such form, which can be most of them, give no value. Two sites that lead to one form count once, and a quantity is over those that have it in all its methods. The methods share their atoms, so they can agree on a difference that is only the sample's scatter."], "members": [{"member": "In:Ga:Zn = 5:1:3, cooled at 10 K/ps", "note": "Over 5 values, with a standard error of about 2.5.", "r²SCAN": 17.4, "LAK": 18.0, "HSE06": 18.3}, {"member": "In:Ga:Zn = 3:1:2, cooled at 10 K/ps", "note": "Over 6 values, with a standard error of about 2.0. In 1, the form leaves a lasting rearrangement of the film.", "r²SCAN": 14.5, "LAK": 15.6, "HSE06": 15.3}, {"member": "In:Ga:Zn = 4:2:3, cooled at 10 K/ps", "note": "Over 11 values, with a standard error of about 1.9. In 2, the form is shallow in r²SCAN, and may ionise in a larger cell.", "r²SCAN": 17.6, "LAK": 18.3, "HSE06": 18.4}, {"member": "In:Ga:Zn = 1:1:1, cooled at 10 K/ps", "note": "Over 36 values, with a standard error of about 1.1. In 5, the form leaves a lasting rearrangement of the film. In 3, the form is shallow in r²SCAN, and may ionise in a larger cell.", "r²SCAN": 18.0, "LAK": 19.0, "HSE06": 18.9}, {"member": "In:Ga:Zn = 1:3:2, cooled at 10 K/ps", "note": "Over 35 values, with a standard error of about 1.1. In 1, the form lies over another that a wider search found at its site. In 1, the form leaves a lasting rearrangement of the film.", "r²SCAN": 18.6, "LAK": 19.5, "HSE06": 19.5}, {"member": "In:Ga:Zn = 0:2:1, cooled at 10 K/ps", "note": "Over 52 values, with a standard error of about 1.0. In 14, the form leaves a lasting rearrangement of the film.", "r²SCAN": 21.5, "LAK": 22.5, "HSE06": 22.5}], "agreement": {"margin": 3.6, "all methods": {"on_each_member's_sign": {"agree": 6, "disagree": 0}, "on_each_pair's_order": {"agree": 4, "disagree": 0, "too_close_to_tell": 11}}, "LAK against r²SCAN": {"on_each_member's_sign": {"agree": 6, "disagree": 0}, "on_each_pair's_order": {"agree": 4, "disagree": 0, "too_close_to_tell": 11}, "mean_difference": 0.883, "mean_absolute_difference_as_percent_of_the_mean_size": 4.9, "mean_absolute_difference_in_changes_between_members_as_percent_of_their_mean_size": null}, "HSE06 against r²SCAN": {"on_each_member's_sign": {"agree": 6, "disagree": 0}, "on_each_pair's_order": {"agree": 4, "disagree": 0, "too_close_to_tell": 11}, "mean_difference": 0.883, "mean_absolute_difference_as_percent_of_the_mean_size": 4.9, "mean_absolute_difference_in_changes_between_members_as_percent_of_their_mean_size": null}}}, {"quantity": "the mean over a film of the size of ⁷¹Ga's C_Q at the most changed metal within 4 Å at charge +2, in MHz", "methods_and_checks": ["Plane-wave PAW DFT in VASP 6.6.1, with the potentials In_d, Ga_d_GW, Zn, O and H, at 450 eV, in a periodic amorphous cell of about 72 metal atoms, made self-consistent at the one k-point (¼, ¼, ¼). Each run begins with a rough one in PBEsol, which in a charged cell gives a BRMIX warning, as it starts from neutral atoms. Every run is a single point at a structure that r²SCAN relaxed in our DFT code, in a cell that a learned potential had quenched. A defect's structure is a minimum from a search about one site. It needn't be the lowest there, nor its charge the stable one. The cell has one defect for about 100 O, and a uniform background cancels any charge. Its O are matched to the perfect film's by the least movement, which also names any vacant site, and a distance from the defect is from the nearest of that site and its H. r²SCAN and LAK are meta-GGAs, and HSE06 is a screened hybrid. A quadrupole coupling, as NMR sees it, is C_Q = eQV_zz/h, where V_zz is the largest principal value in size of the electric field gradient at the nucleus, with the atoms at rest and no spin. η is that tensor's asymmetry, from 0 to 1, and near 1 the sign of C_Q means little. Q is 2.85783 for ²H, −25.58 for ¹⁷O, 772 for ¹¹⁵In, 107 for ⁷¹Ga and 122 for ⁶⁷Zn, in mb (Pyykkö, Mol. Phys. 116, 1328, 2018), the last good to 8%. The cores are frozen, so their polarisation is left out. The atoms described are any H, any hydroxyl's O, the nearest metal to any H on metal and, where electrons are trapped, the nearby metal or pair of metals whose spheres gain most s electrons in r²SCAN. Beside an H, those must also match the metals that hold the electrons in our DFT code. If that leaves no O or no metal, the most changed one is added, which is that within 4 Å whose 1s level the defect moves most, up or down. In, Ga and Zn count as bonded to O within 2.65, 2.35 and 2.5 Å, and to H within 2.45, 2.2 and 2.25, and H to O within 1.3. Against PySCF's r²SCAN with all electrons in 11 small molecules, the gradients at In, Ga and Zn were on average 10 to 12% too small with the usual potentials, and 2 to 4% with semicore ones, which free the next s and p shells. With either they were about 4% too small at O, and 3% too large at H. In four cells of amorphous InGaZnO₄, semicore potentials raised In's by 10%, Ga's by 9% and Zn's by 4%. No value here is corrected for that. In five defects' cells with the usual potentials, a cutoff of 600 eV or four k-points moved an element's in r²SCAN by under 1% on average. No larger cell was tried, and no second code has repeated a film. Against seven measured couplings of Zn, Ga and O in crystalline oxides and hydroxides, r²SCAN's median miss was 20%, which misses our bar of 15%, LAK's 20% and HSE06's 18%. r²SCAN's were 20 to 26% too small at three Ga, 43% at the one Zn, and up to 17% too large at three O. With semicore potentials, which we tried afterwards, its median miss was 18%. We found none at In or H, or in a film. Sites with no such form, which can be most of them, give no value. Two sites that lead to one form count once, and a quantity is over those that have it in all its methods. The methods share their atoms, so they can agree on a difference that is only the sample's scatter."], "members": [{"member": "In:Ga:Zn = 1:1:1, cooled at 10 K/ps", "note": "Over 11 values, with a standard error of about 6.5. In 5, the form leaves a lasting rearrangement of the film. In 1, the form lies over another that a wider search found at its site.", "r²SCAN": 31.6, "LAK": 31.6, "HSE06": 32.8}, {"member": "In:Ga:Zn = 1:3:2, cooled at 10 K/ps", "note": "Over 14 values, with a standard error of about 4.1. In 5, the form leaves a lasting rearrangement of the film. In 2, the form lies over another that a wider search found at its site."}, {"member": "In:Ga:Zn = 0:2:1, cooled at 10 K/ps", "note": "Over 22 values, with a standard error of about 2.3. In 10, the form leaves a lasting rearrangement of the film. In 2, the form lies over another that a wider search found at its site.", "r²SCAN": 26.9, "LAK": 27.0, "HSE06": 28.0}]}]}